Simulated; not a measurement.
{"material": "A free film of tetragonal (P4₂/nmc) ZrO2 with (110) faces, 6 layers of cations thick, at its crystal's own lattice, with 2 × (HCl taken up) on each face of the cell", "series": ["A free film of tetragonal (P4₂/nmc) ZrO2 with (110) faces, 6 layers of cations thick, at its crystal's own lattice, with both faces ended alike. What changes is the ending.", "A free film of a compound in the phase tetragonal (P4₂/nmc) with (110) faces, 6 layers of cations thick, at its crystal's own lattice, with 2 × (HCl taken up) on each face of the cell. What changes is the compound.", "A free film of ZrO2 with faces that come from the fluorite cube's {100}, 6 layers of cations thick, at its crystal's own lattice, with 2 × (HCl taken up) on each face of the cell. What changes is the phase and its face.", "A free film of tetragonal (P4₂/nmc) ZrO2 with (110) faces, 6 layers of cations thick, at its crystal's own lattice, with n × (HCl taken up) on each face of the cell. What changes is the number n."], "method": "Plane-wave PAW DFT in VASP 6.6.1, with static nuclei and a 600 eV cutoff, on a neutral periodic film of Zr12O24Cl4H4 with 14 Å of vacuum and a dipole correction. It was cut from the crystal's r²SCAN+rVV10 structure (indexed on a cell of 3.595, 3.595 and 5.204 Å at 90.0°, 90.0° and 90.0°), with a face of 5.084 × 5.204 Å at 90.0°. Energies are on a 2×2 k-mesh that is shifted off Γ. Levels are on a 2×2 one with Γ, which can miss a band's edge, and so are HSE06's energies, as differences from r²SCAN+rVV10's. One-shot HSE06 is HSE06's energy and levels on r²SCAN+rVV10's orbitals, without self-consistency. There is no vibrational energy, substrate or electrode. The learned potential PET-MAD, with an electrostatic term of ours, relaxed 483 arrangements of a face on 1 cut of the crystal, with the inside held, and then 87 whole films. It also relaxed 2 starts made from the forms that like films take at another thickness or strain, in a smaller cell or in a like compound. With steps from PET-MAD, r²SCAN+rVV10 relaxed 3 structures, and this is the lowest that keeps the phase. The others ended -0.87 and -0.92 eV from it. No larger cell was searched, and no other phase unless this film or a like one fell into it. Every atom was free, with no symmetry. The other functionals' values are single points on that structure and on its crystal's. By our own marks, a film keeps its phase if at most a twentieth of its middle layers' bonds break, as few are new, and as vectors they lie within 0.3 Å of the crystal's on average, and keep 40% of the differences between their lengths. A bond that moves by over 1.2 Å counts as broken.", "known_errors": ["We have no measured energy for this sort of ending.", "The crystals' ionisation energies in HSE06, one-shot or self-consistent, against 9 from photoemission on oxides and GaN: 7% off on average (our mark is 10%), and 3 are too large in size; the changes between them are 71% off (mark 50%), and 24 of 27 go the right way. This missed our marks.", "A search with twice the effort, from another seed, found a lower form, by over 0.02 J/m², in 3 of 34 films with an ending or moved ions that keep their phase. The largest gain was 0.09 J/m², or 8% of their mean surface energy.", "The records give the forms so found, but a film with no such start may have missed as much.", "With hydrogen on the faces, the levels depend on which of several nearly tied arrangements is lowest. In 33 of our first 94 watered films with several forms, those within 0.1 eV of each other differed by over 0.5 eV in the vacuum's step, and by up to 1.9 eV, or 30% of an ionisation energy.", "In PBEsol, Quantum ESPRESSO's energies for each area differ from VASP's by 1.1% on average, in 82 of our bare films.", "On average over the 319 of our bare ZrO2 films that had both, one-shot HSE06 differs from self-consistent HSE06 by 0.2% in the energy for each area, +0.05 eV (+0.6%) in the ionisation energy and +0.12 eV (+2.4%) in the gap."], "doubts": ["Some of these results are doubtful; see the notes after them."], "thickness_at_the_crystal's_density_nm": 1.53, "r²SCAN+rVV10_phase": "Of the 48 bonds that its middle has as cut, it has broken 0, and it has made 0 new. As vectors they lie 0.09 Å from the crystal's, and have 98% of the differences between their lengths. The coordination there is 6.6. So it keeps its phase. It is only metastable, as another film that was found lies 0.92 eV a cell (77 meV per cation) lower in r²SCAN+rVV10, at the same lattice. Of the 48 bonds that that one's middle has as cut, it has broken 8, and it has made 0 new. As vectors they lie 0.65 Å from the crystal's, and have 142% of the differences between their lengths. The coordination there is 6.8. So it has left its phase, as it was cut. Of the compound's crystals that we calculated, each turned and strained to fit, the nearest to its middle is polar orthorhombic (Pca2₁), with the atoms a root-mean-square 0.02 Å off, and the next is non-polar orthorhombic (Pbcn), at 0.35 Å.", "energies": {"about": "The film's energy over that of its crystal and the gases, for the area of its two faces, so it's their mean. The cell takes up 4 HCl, as free molecules at 0 K.", "surface_energy_J_per_m2": {"r²SCAN+rVV10": -0.012, "r²SCAN": 0.006, "PBEsol": -0.023, "LDA": -0.264, "one-shot HSE06": 0.098, "HSE06": 0.093}, "the_compound's_usual_phase": "monoclinic (P2₁/c)", "the_film's_energy_over_that_phase's_crystal_and_the_gases_meV_per_cation": {"r²SCAN+rVV10": 57.6, "r²SCAN": 81.4, "PBEsol": 72.4, "LDA": -17.8, "one-shot HSE06": 123.6, "HSE06": 120.8}, "its_own_crystal's_part_of_that_meV_per_cation": {"r²SCAN+rVV10": 60.9, "r²SCAN": 79.8, "PBEsol": 78.7, "LDA": 54.7, "one-shot HSE06": 96.6, "HSE06": 95.3}, "coverage": "7.56 × (HCl taken up) per nm²", "energy_of_the_change_from_the_bare_film_eV": {"for": "each (HCl taken up)", "r²SCAN+rVV10": -1.774, "r²SCAN": -1.542, "PBEsol": -1.525, "LDA": -1.994, "one-shot HSE06": -1.393, "HSE06": -1.397, "methods_agree_on_the_sign": "yes"}}, "r²SCAN+rVV10_stress": {"about": "The film's stress beyond its crystal's, as the mean of its two faces. It's positive where a face would shrink, and x is along the cell's first axis.", "surface_stress_N_per_m": {"xx": -2.29, "yy": 0.32, "xy": 0.02}}, "levels_eV": {"the_top's_vacuum_over_the_bottom's": {"r²SCAN+rVV10": 0.01, "r²SCAN": 0.01, "PBEsol": 0.01, "LDA": 0.01, "HSE06": 0.01}, "about_the_edges": "Against the vacuum beside each face. The film's own edges are its last filled and first empty levels, wherever in the film they lie. The crystal's edges are those of the bulk, placed by the mean potential at the middle layers' cations, so they leave out surface states and confinement.", "the_film's_own_edges": {"r²SCAN+rVV10": {"top": {"ionisation_energy": 8.12, "electron_affinity": 4.3}, "bottom": {"ionisation_energy": 8.12, "electron_affinity": 4.29}, "gap": 3.82}, "one-shot HSE06": {"top": {"ionisation_energy": 8.77, "electron_affinity": 3.79}, "bottom": {"ionisation_energy": 8.76, "electron_affinity": 3.79}, "gap": 4.97}, "HSE06": {"top": {"ionisation_energy": 8.73, "electron_affinity": 3.93}, "bottom": {"ionisation_energy": 8.72, "electron_affinity": 3.92}, "gap": 4.8}}, "the_crystal's_edges": {"r²SCAN+rVV10": {"top": {"ionisation_energy": 8.97, "electron_affinity": 4.39}, "bottom": {"ionisation_energy": 8.96, "electron_affinity": 4.39}, "gap": 4.58}, "one-shot HSE06": {"top": {"ionisation_energy": 9.69, "electron_affinity": 3.9}, "bottom": {"ionisation_energy": 9.69, "electron_affinity": 3.9}, "gap": 5.79}, "HSE06": {"top": {"ionisation_energy": 9.74, "electron_affinity": 4.04}, "bottom": {"ionisation_energy": 9.73, "electron_affinity": 4.04}, "gap": 5.7}}, "change_in_the_crystal's_ionisation_energy_from_the_bare_film_as_the_faces'_mean": {"r²SCAN+rVV10": 0.88, "one-shot HSE06": 0.87, "HSE06": 0.9, "methods_agree_on_the_sign": "yes"}}, "r²SCAN+rVV10_structure": {"about": "Coordinations are Hoppe's effective ones, with their weighted bond lengths. An anion's charge is Bader's, with its hydrogens'. A face's anions are those down to 1.2 Å under its outer layer of cations.", "space_group_within_0.05_A": "P2_1", "its_cut_leaves_two_like_faces": true, "the_crystal": {"coordination": 6.7, "bond_A": 2.156, "bader_charge_e": 2.69, "anions": ["8 O on 4 cations at 2.23 Å, -1.34 e"]}, "layers_of_cations_from_the_top": {"coordination": [6.4, 6.9, 6.6, 6.6, 6.9, 6.4], "bond_A": [2.211, 2.171, 2.156, 2.156, 2.171, 2.211], "bader_charge_e": [2.64, 2.69, 2.68, 2.68, 2.69, 2.64]}, "spacings_between_them_A": [2.515, 2.56, 2.547, 2.56, 2.515], "their_changes_from_the_crystal's_percent": [-1.0, 0.7, 0.2, 0.7, -1.0], "each_face's_anions_and_any_foreign_ones_inside": {"top": ["2 Cl on 1 cation at 2.47 Å, -0.65 e", "2 O on 4 cations at 2.22 Å, -1.34 e", "2 OH on 2 cations at 2.13 Å, -0.67 e"], "bottom": ["2 Cl on 1 cation at 2.47 Å, -0.65 e", "2 O on 4 cations at 2.22 Å, -1.34 e", "2 OH on 2 cations at 2.13 Å, -0.67 e"]}, "cell_A": [[5.084, 0.0, 0.0], [0.0, 5.204, 0.0], [0.0, 0.0, 31.3]], "fractional_positions": {"Cl": "0.8676 0.1247 0.7764; 0.3789 0.6490 0.7730; 0.8785 0.3518 0.2270; 0.3672 0.8761 0.2236", "H": "0.3963 0.1260 0.7596; 0.9115 0.5937 0.7572; 0.4111 0.4072 0.2427; 0.8958 0.8747 0.2404", "O": "0.3605 0.1551 0.7296; 0.8793 0.6286 0.7272; 0.7602 0.2172 0.6689; 0.2696 0.7673 0.6684; 0.2602 0.2748 0.6582; 0.7517 0.7264 0.6563; 0.7457 0.2990 0.5852; 0.2576 0.7084 0.5844; 0.2548 0.2025 0.5792; 0.7461 0.8062 0.5773; 0.2528 0.3075 0.5006; 0.7537 0.2036 0.5002; 0.2536 0.7977 0.4997; 0.7528 0.6938 0.4993; 0.2461 0.1953 0.4227; 0.7550 0.7985 0.4208; 0.7577 0.2926 0.4156; 0.2458 0.7024 0.4148; 0.2521 0.2745 0.3437; 0.7603 0.7267 0.3418; 0.7700 0.2341 0.3315; 0.2603 0.7839 0.3310; 0.3789 0.3723 0.2727; 0.8601 0.8457 0.2704", "Zr": "0.0140 0.9935 0.7045; 0.5108 0.4984 0.7011; 0.0101 0.4971 0.6226; 0.5091 0.0002 0.6223; 0.5050 0.5027 0.5417; 0.0073 0.0019 0.5397; 0.5074 0.9993 0.4603; 0.0050 0.4985 0.4583; 0.0093 0.0009 0.3776; 0.5102 0.5042 0.3773; 0.0110 0.5029 0.2988; 0.5141 0.0079 0.2955"}}, "notes_on_the_results": {"doubts": ["Any faces with which it leaves its phase are passed over, so its faces needn't be those that it has at other thicknesses.", "The bare film that its change counts from is only metastable, 0.54 J/m² over one that has left the phase, in r²SCAN+rVV10.", "No barrier towards the lower film was calculated, so this one may only rest on a shoulder on the way there."]}, "run_times": ["a crystal's r²SCAN+rVV10 relaxation in VASP, with steps from PET-MAD, 10 runs (12 to 24 atoms): 274 to 1,537 s each on 16 vCPUs (AMD EPYC, Intel Xeon).", "a search of the faces with the learned potential PET-MAD, 5 runs (36 to 44 atoms): 191 to 454 s each on 16 vCPUs (AMD EPYC, Intel Xeon).", "a film's r²SCAN+rVV10 relaxation in VASP, with steps from PET-MAD, 6 runs (36 to 44 atoms): 456 to 1,263 s each on 16 vCPUs (AMD EPYC, Intel Xeon).", "relaxations with the learned potential PET-MAD, 6 runs (36 to 44 atoms): 32 to 82 s each on 8 vCPUs (AMD EPYC, Intel Xeon).", "a film's single points in VASP, in r²SCAN+rVV10, r²SCAN, PBEsol and the LDA, with Bader's charges by critic2, 2 runs (36 to 44 atoms): 605 to 884 s each on 16 vCPUs (AMD EPYC).", "a film's one-shot HSE06 single point in VASP, after one in r²SCAN+rVV10, 2 runs (36 to 44 atoms): 319 to 649 s each on 16 vCPUs (AMD EPYC).", "a film's HSE06 single point in VASP, after one in r²SCAN+rVV10, 2 runs (36 to 44 atoms): 2,732 to 4,136 s each on 32 vCPUs (AMD EPYC).", "a crystal's single points in VASP, in r²SCAN+rVV10, r²SCAN, PBEsol and the LDA, with Bader's charges by critic2 (12 atoms): 221 s on 8 vCPUs (AMD EPYC).", "a crystal's one-shot HSE06 single point in VASP, after one in r²SCAN+rVV10, 3 runs (12 atoms): 158 to 197 s each on 8 vCPUs (AMD EPYC).", "a crystal's HSE06 single point in VASP, after one in r²SCAN+rVV10 (12 atoms): 736 s on 16 vCPUs (AMD EPYC).", "a crystal's single points in VASP, in r²SCAN+rVV10, r²SCAN, PBEsol and the LDA, with Bader's charges by critic2, 2 runs (12 atoms): 155 to 179 s each on 16 vCPUs (AMD EPYC).", "a crystal's HSE06 single point in VASP, after one in r²SCAN+rVV10, 2 runs (12 atoms): 952 to 1,148 s each on 32 vCPUs (AMD EPYC).", "a molecule's r²SCAN+rVV10 relaxation in VASP, and its single points in the other functionals (2 atoms): 239 s on 16 vCPUs (AMD EPYC).", "a crystal's r²SCAN+rVV10 relaxation in VASP, with steps from PET-MAD, 2 runs (12 atoms): 330 to 446 s each on 8 vCPUs (Intel Xeon)."]}